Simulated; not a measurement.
{"formula": "KZn2Br5", "space_group": "P2_1/m", "property": "band gap", "method": {"name": "HSE06, without phonons or spin–orbit coupling, but for the values that name the coupling", "program": "dft"}, "notes": ["HSE06's band edges were sought on its k-mesh, at points where the ground state's bands lie at or near their edges, and where its own levels pointed to a narrower gap. So a place that symmetry doesn't fix is usually taken from those bands, and is only rough.", "Coordinates of k are in the reciprocal axes of the conventional cell."], "caution": "The crystal's structure or ground state is in some doubt; see the notes after the results.", "values": {"band_gap_eV": 4.37, "gap_type": "indirect", "valence_top_at": "near k = (0.33, 0, −0.04)", "conduction_bottom_at": "Γ", "least_direct_gap_eV": 4.44, "least_direct_gap_at": "Γ", "band_gap_with_spin_orbit_eV": 4.35}, "structure": {"cell": {"a": 6.827, "b": 11.485, "c": 7.824, "beta": 127.28}, "sites": [["K", "2e", 0.3201, 0.25, 0.2828], ["Zn", "4f", 0.4746, 0.5872, 0.1513], ["Br", "2e", 0.2372, 0.25, 0.6928], ["Br", "4f", 0.221, 0.5828, 0.2552], ["Br", "4f", 0.2803, 0.5899, 0.765]], "relaxed_in": "r²SCAN+rVV10", "starting_structure": "a calculated one from the Alexandria database"}, "ground_state": {"method": "r²SCAN+rVV10", "program": "dft", "energy_above_hull_meV_per_atom": 36, "band_gap_eV": 3.65, "magnetic_order": "none"}, "notes_on_the_results": {"notes": ["The gap with spin–orbit coupling is HSE06's, less the 0.02 eV that the coupling takes from the gap in r²SCAN on this structure.", "The remaining notes are on the crystal's structure and ground state.", "The crystal's relaxation moved far from the starting structure.", "The crystal's strongest bonds, judged by their lengths, formed layers before its relaxation, and now form a three-dimensional network."], "on_the_method": {"known_error": "In our tests on ten ionic halides to which it gave 4 to 6 eV, HSE06 was 1.1 to 2.6 eV narrower than the measured band gap."}}, "run_times": {"this_property": ["HSE06 single point with band energies (16 atoms, 12 k-points, bands at 7 k-points): 19 s on 16 vCPUs (Intel Xeon).", "r²SCAN single point (16 atoms, 18 k-points): 15 s on 4 vCPUs (Intel Xeon).", "r²SCAN single point (16 atoms, 90 k-points): 18 s on 16 vCPUs (Intel Xeon).", "r²SCAN single point with band energies (16 atoms, 18 k-points, bands at 81 k-points): 12 s on 16 vCPUs (Intel Xeon).", "r²SCAN single point with band energies (16 atoms, 18 k-points, bands at 15 k-points): 21 s on 4 vCPUs (Intel Xeon).", "r²SCAN+SOC single point with band energies (16 atoms, 18 k-points, with a search for the band edges over many further k-points): 22 s on 16 vCPUs (Intel Xeon).", "Together these used 21 vCPU-minutes.", "Of these, the runs added for a study of the band edges with spin–orbit coupling (methods run: r²SCAN, r²SCAN+SOC) used 16 vCPU-minutes.", "A calculation may also rest on runs that weren't added for it."]}}